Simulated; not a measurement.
{"formula": "TiSnO3", "space_group": "R-3", "property": "point defect", "of": {"defect": "interstitial H"}, "method": {"name": "r²SCAN+rVV10 supercell at one k-point, searched from several starting structures in PBEsol, relaxed in VASP, given its energies by single points in our DFT code, corrected for its size, and set against HSE06's band edges", "program": "VASP 6.6.1 for the supercells' structures, with our DFT code for their energies, our DFT code for the band edges and the permittivity, and pydefect 0.10.1 for the correction", "known_error": "Hydrogen's levels were 0.07 eV from measured ones on average in eight semiconductors; formation energies were 0.5 eV off for Schottky and Frenkel pairs, nearly all in halides, and a like calculation of neutral oxygen vacancies was 0.8 eV off. All those tests but the oxygen vacancies' had VASP's energies for the supercells, and not our DFT code's. The cells weren't relaxed again in our DFT code, which would usually change the energies only slightly."}, "notes": ["Charges from +1 to −1 were calculated, in a supercell of 60 atoms whose images lie 10.1 Å apart. There, at one mean-value k-point, away from Γ, VASP relaxed ten defect structures with PBEsol, and then, with r²SCAN+rVV10, the best at each charge that the defect held. A relaxation stops, often at its first step in the second functional, once it is predicted to gain under 4 meV more in the first or 8 meV in the second, and that gain is counted. One that runs out of steps may have up to 50 meV left. The size correction (after Kumagai and Oba) uses a static permittivity of 10 to 30 by axis.", "H₂ is taken as no richer than at 1000 K and 1 bar, and all else is at 0 K. Steam and hydrogen's other gaseous compounds are counted only as solids at 0 K, so in a crystal that hydrogen reduces easily the true formation energy is higher.", "Only its likeliest places were calculated, so a lower one may have been missed. Only the nearest neighbours are listed, so longer bonds may be left out.", "The remaining notes are on the crystal's structure and ground state.", "The gap in r²SCAN+rVV10 is typically 20 to 30% too narrow, by our tests."], "caution": "Some of these results are doubtful; see the notes after them.", "values": {"host_band_gap_eV": 1.89, "stable_charges": [1, -1], "further_charges_may_be_stable": true, "transition_levels": [{"charges": "+1/-1", "above_valence_band_eV": 1.3, "below_conduction_band_eV": 0.59}], "formation_energy_with_fermi_level_at_valence_band_top_eV": {"+1": 0.22, "-1": 2.83}, "formation_energy_with_fermi_level_in_mid_gap_eV": 1.17, "growth_for_these_energies": {"favours_the_defect": "most", "chemical_potentials_from_elements_at_0_K_eV": {"H": -0.71}, "in_equilibrium_with": ["H₂ gas at 1000 K and 1 bar"]}}, "structure": {"cell": {"a": 5.061, "c": 20.541}, "sites": [["Ti", "6c", 0, 0, 0.1701], ["Sn", "6c", 0, 0, 0.393], ["O", "18f", 0.0012, 0.3554, 0.5519]], "relaxed_in": "r²SCAN+rVV10", "starting_structure": "a calculated one from the Materials Project"}, "ground_state": {"method": "r²SCAN+rVV10", "program": "our DFT code", "energy_above_hull_meV_per_atom": 27, "magnetic_order": "none"}, "notes_on_the_results": {"notes": ["Aligned by the mean electrostatic potential, HSE06's valence-band top lies 0.17 eV below r²SCAN+rVV10's, and its conduction-band bottom 0.53 eV above r²SCAN+rVV10's, whose gap is 1.19 eV with the supercell's settings. These values leave out spin–orbit coupling, which hardly changes the ground state's gap. Unless it is said below, a deep level stays put while those edges move, so its depth changes by that edge's shift.", "The formation energies and levels are from single points in our DFT code with r²SCAN+rVV10, at the same k-point, on the structures that VASP relaxed: the perfect cell's and the defect's at charges of +1 and −1, and also as the trapped electron distorts it. The elements' energies are our DFT code's too, as the chemical potentials are. The structures, the spins, the orbitals that decide which states count and the relaxation that follows a capture are VASP's. So are r²SCAN's own gap and band edges above. Any other structure's energy is VASP's, plus the two codes' difference at the nearest of those charges.", "The level (+1/−1) takes more than one electron at once, but there the charge 0 lies 0.02 eV higher with its electron self-trapped (and its self-interaction taken out), so near that a negative U isn't shown.", "At a charge of +1, it has 1 O at 0.98 Å. At a charge of −1, it has 1 Sn at 1.87 Å.", "The following capture's numbers are only for information, and aren't settled, since one of its two states is never stable. At a charge of 0 the defect can capture a hole from the valence-band top, which frees 1.33 eV. The atoms then move, by 2.0 amu^½ Å in mass-weighted distance, and give 0.69 eV to phonons, so the emission peaks at 0.64 eV. Of that relaxation, 0.26 eV is the correction for the cell's size, mostly for the ions' polarisation beyond it. The motion and its forces are only those within the cell. By the forces that set off that motion, the phonons' mean energy is 68 meV, and so the Huang–Rhys factor is 10. That makes the band 0.51 eV wide at half its height in the cold, and 0.55 eV at 300 K. The two states' parabolas cross 0.15 eV up, which is the classical barrier to capture without light. Any error in HSE06's gap passes into these energies. This capture is at the level (+1/0), 1.33 eV above the valence-band top and 0.57 eV below the conduction-band bottom. That isn't among the levels above, since the state at a charge of 0 misses being stable by 0.02 eV where it comes nearest. In that state the electron traps itself. It is shared by two Ti, which close from 2.89 to 2.71 Å and hold 41% and 36% of its orbital.", "With the Fermi level at the valence-band top, the formation energy is 1.55 eV at a charge of 0. By these runs that charge is never stable."]}, "run_times": {"this_property": ["Our DFT code, r²SCAN single point, 2 runs (10 atoms): 6 s (81 k-points) and 10 s (256 k-points) on 4 vCPUs (AMD EPYC).", "Our DFT code, r²SCAN single point with band energies, 3 runs (10 atoms, 81 k-points): from 8 s (bands at 33 k-points) to 10 s (bands at 69 k-points) on 4 vCPUs (AMD EPYC), summing to 26 s.", "Our DFT code, HSE06 single point with band energies (10 atoms, 108 k-points, bands at 2 k-points): 52 s on 16 vCPUs (Intel Xeon).", "Our DFT code, r²SCAN single point with band energies (10 atoms, 196 k-points, bands at 4 k-points): 5 s on 4 vCPUs (AMD EPYC 9R45).", "Our DFT code, r²SCAN DFPT Γ-point phonons, permittivity and Born charges with their ground state (10 atoms, 108 k-points, further k-points of its own for the field's response): 67 s on 4 vCPUs (Intel Xeon 6975P-C).", "pydefect, finite-size charge corrections, 19 runs: 2 to 4 s each on 4 vCPUs (AMD EPYC), summing to 47 s.", "Our DFT code, r²SCAN+rVV10 single point, 4 runs (1 k-point): from 14 s to 19 s (both of those: 61 atoms, charged cell) on 4 vCPUs (Intel Xeon), summing to 69 s.", "Our DFT code, r²SCAN+rVV10 single point with band energies, 2 runs (10 atoms, 196 k-points): 10 s (bands at 16 k-points) and 11 s (bands at 4 k-points) on 4 vCPUs (Intel Xeon).", "Its runs, timed or not, include those on the perfect crystal, and any on an element, but not those behind its hull of competing phases."]}}